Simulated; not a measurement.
{"material": "amorphous SiO₂/largely crystalline HfO₂ with an oxide layer of W, at 3.6×10¹⁴ cations/cm²", "family": "thinner and thicker dipole layers between amorphous silica and largely crystalline hafnia", "design": {"dopant": "W", "codopant": null, "share": 50, "cations": 4}, "added_cations_1e14_per_cm2": {"W": 3.63}, "method": "Learned potentials made this structure. NEP89 quenched the two films, and PET-MAD relaxed them, and then, with every mass set to 25 u, melted the middle of the stack at 5000 K, held it at 3200 K for 4.5 ps, cooled it to 1400 K in 9 ps and then to 100 K, and relaxed it. r²SCAN at 500 eV (PAW, Γ point, dipole correction) then relaxed it for up to 12 steps, towards 0.12 eV/Å. Atoms tagged 0 stayed where the potentials put them, and those tagged 2 moved as one body. The undoped stacks' and crystalline oxides' values were calculated beforehand in the DFT code, with the same PAW files. A threshold shift is the vacuum step of a blank, which is the same stack with a layer of HfO₂, less this stack's. The blank's layer has as many cations as this one. What HSE06 adds to the blank is taken from a blank with eight. No cell was tested for whether bonds still join the silica to the hafnia.", "check_against_measurements": "At this dose the method failed its check. With La, Al and Y, mean shifts from the blank were 0.165 V off, where predicting no shift gives 0.166, though the three came out in the measured order. From the stack with no layer, which wasn't the check's zero, they were 0.05 V off. The measured values were interpolated or scaled from other doses, and the other elements and quantities are unchecked at this one. No measured shift was compared for W.", "limits": "There is no silicon channel, gate metal or fixed charge, and the layer was put at the interface by hand. The potentials have no explicit long-range electrostatics. PET-MAD's energies favour large dipoles more than r²SCAN's do, so it probably exaggerates differences between layers. The slab's free faces can set its gap. The melt's height is fixed by an assumed volume for each oxide, which the added thickness mostly repeats.", "note": "This is one small glass. Its step scatters from glass to glass by 0.6 to 1.2 V, depending on the layer, so only the mean of many is a prediction. A state's shares are as the DFT code divides it among the atoms, and another division would give other shares.", "zero_of_the_shifts": "The blank only adds HfO₂ to HfO₂, which should shift nothing, yet its vacuum step lies 0.21 ± 0.05 V from that of the stack with no layer, for an unknown cause. So the zero of these shifts is unsure by about that much, and those from the blank were mostly more negative than the measured ones. This layer's mean shift is negative from the blank and positive from the stack with no layer, so the calculation doesn't show which way it moves a threshold.", "threshold_shift_of_all_cells_V": {"mean": -0.189, "standard_error": 0.075, "cells": 126, "mean_from_the_stack_with_no_layer": 0.023}, "r2SCAN": {"vacuum_step_hafnia_less_silica_eV": -1.209, "slab_gap_eV": 3.423, "highest_filled_state_shares": {"O": 0.95, "Si": 0.0, "Hf": 0.05, "W": 0.0}, "lowest_empty_state_shares": {"O": 0.41, "Si": 0.0, "Hf": 0.13, "W": 0.46}, "threshold_shift_V": -0.523, "largest_force_left_eV_per_angstrom": 0.123, "dopants": {"W": {"effective_coordination_number": 4.4, "oxygen_bond_angstrom": 1.831, "share_of_its_oxygens_on_Si": 0.05, "share_of_its_oxygens_on_Hf": 0.85}}, "Si_O_Si_bridges": 47, "oxygens_on_one_Si": 2, "O_O_bonds": 0}, "structure_from_the_learned_potentials": {"cell_angstrom": [10.5, 10.5, 29.0], "elements": "O O O O Si O O Si Si Si O O Si O O O O Si Si O O O O O Si Si O Si O O O O O Si Si Si O Si Si Si Si O O O O O O Si O O O O O O O O O O Si Si Si O O Si O O Si O O O Si O O O O O Hf O O Hf O O O O Hf O O O O O O O Hf O Hf O Hf O O Hf O O Hf Hf Hf Hf O Hf Hf O O Hf O O Hf O O O O O O Hf Hf O Hf O O O O O Hf Hf Hf O O Hf O Hf O O Hf O O O O O O W O W W O O W O O O O O O", "tags": "1011010000011000100100010110010101111111100011011001010111101110100100012111122221221221111122111222111211122112121221212111211212122222122112221111111111111111", "positions_angstrom": [[2.17, 6.862, 10.547], [8.428, 9.501, 7.564], [1.156, 2.397, 9.829], [0.994, 6.154, 12.783], [6.46, 1.243, 6.087], [1.955, 7.066, 15.7], [7.334, 5.438, 5.804], [0.918, 10.482, 6.601], [5.293, 10.36, 8.332], [8.407, 6.592, 6.262], [3.147, 2.494, 6.17], [9.005, 5.085, 12.53], [6.082, 8.986, 10.719], [2.041, 4.934, 6.14], [6.105, 4.55, 8.054], [6.341, 0.931, 7.68], [5.228, 10.155, 9.922], [0.314, 2.493, 8.414], [7.405, 8.448, 8.259], [1.861, 9.796, 10.219], [0.814, 1.424, 7.324], [8.409, 8.034, 5.432], [5.873, 8.886, 7.87], [4.729, 5.154, 10.33], [0.693, 5.272, 7.008], [5.214, 0.154, 12.805], [5.66, 1.646, 12.28], [3.574, 0.929, 6.215], [9.287, 2.164, 8.807], [5.23, 2.676, 9.785], [3.861, 0.274, 7.691], [3.779, 10.365, 12.126], [2.281, 0.068, 5.703], [0.521, 9.414, 9.378], [2.225, 7.042, 12.167], [0.063, 5.034, 12.045], [6.314, 5.714, 12.391], [0.804, 6.581, 9.732], [8.966, 1.222, 10.08], [7.47, 4.57, 12.445], [2.253, 10.057, 11.78], [7.872, 6.982, 7.754], [10.147, 10.115, 5.653], [5.003, 0.852, 5.417], [6.313, 9.6, 12.189], [10.454, 7.949, 9.75], [0.218, 3.897, 7.673], [6.321, 2.224, 10.91], [1.46, 0.951, 12.143], [9.927, 5.966, 6.237], [1.153, 6.205, 8.236], [5.226, 7.634, 10.856], [7.592, 0.254, 5.427], [1.971, 8.616, 12.54], [3.555, 4.084, 8.181], [7.382, 1.132, 10.322], [8.228, 4.178, 16.431], [7.194, 3.561, 11.223], [0.704, 2.193, 11.413], [6.264, 4.364, 6.422], [4.99, 6.198, 11.54], [9.794, 10.366, 9.813], [10.481, 5.396, 10.458], [4.898, 4.13, 9.094], [9.608, 1.874, 11.422], [6.743, 2.852, 5.972], [3.355, 4.049, 6.555], [0.841, 3.609, 12.192], [0.94, 9.397, 7.805], [4.732, 4.597, 5.867], [8.635, 9.6, 5.954], [7.425, 8.602, 9.881], [4.556, 9.573, 21.768], [5.138, 10.414, 14.386], [9.472, 9.466, 18.121], [3.322, 0.722, 19.958], [3.754, 2.79, 16.28], [7.324, 0.826, 23.527], [2.027, 9.571, 21.561], [0.784, 2.573, 23.15], [7.324, 7.829, 23.539], [5.807, 4.945, 18.673], [7.324, 4.322, 23.533], [4.881, 4.327, 23.576], [0.26, 9.794, 19.734], [4.881, 7.821, 23.578], [4.56, 2.575, 21.762], [5.92, 8.222, 19.435], [4.602, 10.27, 17.31], [4.344, 2.522, 18.221], [3.252, 4.49, 19.957], [5.924, 0.357, 19.57], [6.029, 2.574, 23.156], [9.803, 9.572, 21.77], [2.546, 2.572, 19.42], [0.044, 5.792, 18.004], [6.074, 1.482, 17.809], [4.882, 0.826, 23.578], [7.276, 6.082, 21.578], [6.028, 9.573, 23.159], [3.699, 4.723, 15.666], [3.4, 7.873, 19.94], [8.758, 9.792, 16.124], [0.779, 6.074, 23.152], [9.699, 2.442, 19.292], [7.494, 9.524, 19.388], [5.636, 2.297, 16.023], [3.441, 7.823, 22.047], [6.024, 6.074, 23.159], [8.807, 4.248, 19.892], [4.515, 7.523, 14.957], [8.688, 7.825, 22.061], [7.687, 2.526, 18.37], [7.274, 9.575, 21.574], [4.752, 6.527, 19.129], [4.558, 6.075, 21.759], [10.137, 4.327, 23.58], [4.706, 7.553, 17.344], [2.078, 7.826, 23.525], [8.885, 0.578, 19.965], [9.804, 6.077, 21.766], [1.576, 5.731, 19.441], [5.515, 9.102, 15.81], [10.125, 1.785, 17.365], [3.444, 4.324, 22.044], [0.799, 1.212, 19.744], [2.545, 1.336, 15.443], [2.031, 2.576, 21.561], [9.76, 7.877, 16.355], [2.078, 4.32, 23.518], [4.319, 9.665, 19.194], [3.446, 0.824, 22.044], [8.692, 4.326, 22.059], [10.138, 0.825, 23.579], [9.807, 2.577, 21.766], [0.783, 9.571, 23.151], [8.848, 8.064, 19.94], [8.695, 0.825, 22.056], [2.078, 0.821, 23.515], [2.006, 2.576, 17.448], [7.657, 4.635, 18.341], [2.028, 6.08, 21.566], [10.135, 7.822, 23.583], [7.28, 2.579, 21.572], [0.108, 0.014, 15.465], [3.685, 6.38, 12.515], [8.126, 1.177, 15.379], [1.151, 0.95, 16.61], [8.002, 6.639, 17.995], [8.366, 2.943, 15.126], [9.667, 7.367, 18.058], [1.603, 10.218, 17.807], [7.166, 10.176, 17.407], [3.501, 6.504, 16.109], [0.755, 7.792, 19.258], [9.98, 3.067, 14.606], [2.987, 5.998, 17.989], [7.299, 3.655, 13.806], [7.361, 8.757, 15.256], [0.825, 3.828, 19.458]]}, "structure_after_r2SCAN": {"cell_angstrom": [10.5, 10.5, 29.0], "elements": "O O O O Si O O Si Si Si O O Si O O O O Si Si O O O O O Si Si O Si O O O O O Si Si Si O Si Si Si Si O O O O O O Si O O O O O O O O O O Si Si Si O O Si O O Si O O O Si O O O O O Hf O O Hf O O O O Hf O O O O O O O Hf O Hf O Hf O O Hf O O Hf Hf Hf Hf O Hf Hf O O Hf O O Hf O O O O O O Hf Hf O Hf O O O O O Hf Hf Hf O O Hf O Hf O O Hf O O O O O O W O W W O O W O O O O O O", "tags": "1011010000011000100100010110010101111111100011011001010111101110100100012111122221221221111122111222111211122112121221212111211212122222122112221111111111111111", "positions_angstrom": [[2.192, 6.871, 10.552], [8.428, 9.501, 7.564], [1.152, 2.408, 9.832], [1.006, 6.167, 12.782], [6.46, 1.243, 6.087], [2.391, 7.452, 15.942], [7.334, 5.438, 5.804], [0.918, 10.482, 6.601], [5.293, 10.36, 8.332], [8.407, 6.592, 6.262], [3.147, 2.494, 6.17], [8.99, 5.184, 12.442], [6.072, 9.017, 10.719], [2.041, 4.934, 6.14], [6.105, 4.55, 8.054], [6.341, 0.931, 7.68], [5.23, 10.191, 9.924], [0.314, 2.493, 8.414], [7.405, 8.448, 8.259], [1.881, 9.814, 10.228], [0.814, 1.424, 7.324], [8.409, 8.034, 5.432], [5.873, 8.886, 7.87], [4.699, 5.171, 10.318], [0.693, 5.272, 7.008], [5.242, 0.216, 12.82], [5.657, 1.685, 12.247], [3.574, 0.929, 6.215], [9.287, 2.164, 8.807], [5.252, 2.695, 9.784], [3.861, 0.274, 7.691], [3.785, 10.369, 12.213], [2.281, 0.068, 5.703], [0.541, 9.418, 9.386], [2.228, 7.065, 12.17], [0.064, 5.053, 12.047], [6.325, 5.832, 12.305], [0.828, 6.582, 9.735], [8.977, 1.218, 10.078], [7.458, 4.68, 12.438], [2.268, 10.075, 11.794], [7.872, 6.982, 7.754], [10.147, 10.115, 5.653], [5.003, 0.852, 5.417], [6.3, 9.619, 12.2], [10.48, 7.951, 9.763], [0.218, 3.897, 7.673], [6.348, 2.261, 10.907], [1.478, 0.972, 12.145], [9.927, 5.966, 6.237], [1.153, 6.205, 8.236], [5.174, 7.688, 10.796], [7.592, 0.254, 5.427], [1.957, 8.635, 12.539], [3.555, 4.084, 8.181], [7.393, 1.157, 10.322], [8.169, 4.835, 16.627], [7.197, 3.59, 11.284], [0.702, 2.204, 11.416], [6.264, 4.364, 6.422], [4.968, 6.255, 11.494], [9.805, 10.364, 9.807], [10.534, 5.38, 10.451], [4.898, 4.13, 9.094], [9.616, 1.855, 11.426], [6.743, 2.852, 5.972], [3.355, 4.049, 6.555], [0.802, 3.609, 12.218], [0.94, 9.397, 7.805], [4.732, 4.597, 5.867], [8.635, 9.6, 5.954], [7.419, 8.622, 9.884], [5.14, 10.236, 22.058], [5.293, 10.667, 14.421], [10.08, 10.088, 18.409], [3.904, 1.389, 20.245], [4.318, 3.274, 16.549], [7.909, 1.49, 23.817], [2.612, 10.235, 21.851], [1.369, 3.237, 23.44], [7.909, 8.492, 23.829], [6.402, 5.587, 19.158], [7.909, 4.985, 23.824], [5.466, 4.991, 23.866], [0.845, 10.453, 20.018], [5.466, 8.485, 23.868], [5.145, 3.239, 22.052], [6.465, 8.888, 19.626], [5.203, 10.806, 17.554], [4.948, 3.14, 18.485], [3.822, 5.159, 20.238], [6.478, 1.014, 19.865], [6.614, 3.237, 23.446], [10.388, 10.236, 22.06], [3.134, 3.231, 19.705], [0.594, 6.443, 18.278], [6.715, 2.133, 18.145], [5.467, 1.489, 23.868], [7.86, 6.745, 21.868], [6.613, 10.236, 23.449], [4.213, 5.18, 15.931], [3.985, 8.522, 20.207], [9.228, 10.452, 16.416], [1.364, 6.737, 23.442], [10.276, 3.113, 19.603], [8.066, 10.169, 19.705], [6.235, 2.8, 16.275], [4.026, 8.487, 22.337], [6.609, 6.738, 23.449], [9.383, 4.916, 20.171], [4.915, 7.929, 15.13], [9.273, 8.489, 22.351], [8.308, 3.202, 18.654], [7.859, 10.238, 21.864], [5.304, 7.186, 19.358], [5.143, 6.739, 22.049], [10.722, 4.991, 23.871], [5.253, 8.043, 17.49], [2.662, 8.49, 23.815], [9.47, 1.228, 20.258], [10.389, 6.74, 22.056], [2.124, 6.383, 19.737], [5.836, 9.578, 15.974], [10.727, 2.418, 17.69], [4.029, 4.988, 22.334], [1.385, 1.866, 20.048], [3.063, 1.861, 15.748], [2.616, 3.24, 21.851], [10.211, 8.501, 16.629], [2.663, 4.984, 23.808], [4.876, 10.33, 19.474], [4.031, 1.487, 22.335], [9.277, 4.989, 22.349], [10.722, 1.488, 23.869], [10.392, 3.241, 22.057], [1.368, 10.235, 23.441], [9.421, 8.712, 20.234], [9.28, 1.488, 22.346], [2.662, 1.485, 23.805], [2.605, 3.147, 17.74], [8.186, 5.309, 18.627], [2.613, 6.744, 21.856], [10.72, 8.485, 23.873], [7.865, 3.243, 21.862], [0.624, 0.602, 15.801], [3.706, 6.445, 12.529], [8.622, 1.8, 15.666], [1.678, 1.52, 16.94], [8.534, 7.303, 18.322], [8.349, 3.561, 15.341], [10.21, 8.015, 18.341], [2.188, 10.8, 18.145], [7.86, 10.943, 17.82], [3.959, 6.955, 16.352], [1.311, 8.421, 19.554], [9.882, 3.982, 14.735], [3.515, 6.611, 18.254], [7.249, 3.959, 13.906], [7.728, 9.462, 15.621], [1.405, 4.48, 19.726]]}, "run_times": ["melt and quench of 2 cells with the learned potential PET-MAD, 64 runs (160 atoms): 2,167 to 4,503 s each on 4 vCPUs (AMD EPYC, Intel Xeon).", "r²SCAN relaxation, 128 runs (160 atoms): 120 to 863 s each on 16 vCPUs (AMD EPYC, Intel Xeon).", "HSE06 single point, 4 runs (160 atoms): 440 to 1,287 s each on 16 vCPUs (AMD EPYC, Intel Xeon)."]}